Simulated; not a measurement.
{"formula": "K2LiAlF6", "space_group": "R-3m", "property": "elastic stiffness", "method": {"name": "r²SCAN, from the stresses under strains of about 1% with the atoms relaxed, at 0 K", "program": "dft", "known_error": "In our tests of r²SCAN on semiconductors and insulators without moments, the bulk modulus was typically 6% from the measured one (167 crystals), and the shear modulus 4%, mostly too high (57)."}, "notes": ["The constants are the independent ones, in Voigt's notation, with x along a and y in the plane of a and b.", "The first three moduli are a polycrystal's, as Hill's means of Reuss's and Voigt's bounds, and they give the sound speeds and the Debye temperature. The hydrostatic bulk modulus is a single crystal's, in the limit of zero pressure. The minimum conductivity is Cahill's estimate of what vibrations alone would carry in the same solid fully disordered, at high temperature, and isn't the crystal's.", "An elastically stable crystal can still have unstable vibrations.", "The remaining notes are on the crystal's structure and ground state.", "The gap of a halide in r²SCAN is typically 25 to 35% too narrow, by our tests."], "structure": {"cell": {"a": 5.588, "c": 27.417}, "sites": [["K", "6c", 0, 0, 0.1276], ["K", "6c", 0, 0, 0.2814], ["Li", "6c", 0, 0, 0.4033], ["Al", "3a", 0, 0, 0], ["Al", "3b", 0, 0, 0.5], ["F", "18h", 0.1493, 0.8507, 0.4606], ["F", "18h", 0.1542, 0.8458, 0.0379]], "relaxed_in": "r²SCAN", "starting_structure": "a measured one from the Crystallography Open Database"}, "values": {"bulk_modulus_GPa": 52.1, "shear_modulus_GPa": 31.4, "young_modulus_GPa": 78.4, "poisson_ratio": 0.25, "elastically_stable": true, "elastic_constants_GPa": {"C11": 96.2, "C12": 31.8, "C13": 25.0, "C33": 114, "C44": 26.2, "C14": 0.3}, "density_g_per_cm3": 3.04, "hydrostatic_bulk_modulus_GPa": 52.0, "bulk_modulus_bounds_GPa": [52.0, 52.2], "shear_modulus_bounds_GPa": [30.9, 31.9], "universal_anisotropy_index": 0.16, "bulk_over_shear_modulus": 1.66, "young_moduli_along_x_y_z_GPa": [83.1, 83.1, 104], "linear_compressibilities_along_x_y_z_per_TPa": [6.67, 6.67, 5.87], "longitudinal_sound_speed_km_per_s": 5.56, "transverse_sound_speed_km_per_s": 3.21, "mean_sound_speed_km_per_s": 3.57, "debye_temperature_K": 459, "minimum_lattice_thermal_conductivity_W_per_m_K": 1.2}, "measured": ["Measured on K2LiAlF6 (high-temperature form, P3m1): density 2.996 g/cm³ (single crystal, directly measured density).", "Measured on K2LiAlF6 (high-temperature form, P3m1): density 2.998 g/cm³ (single crystal, X-ray density, X-ray diffraction)."], "ground_state": {"method": "r²SCAN", "program": "dft", "energy_above_hull_meV_per_atom": 5, "magnetic_order": "none"}, "notes_on_the_results": {"notes": ["The remaining notes are on the crystal's structure and ground state.", "The crystal lies 5 meV per atom above another structure of this formula, a measured one (COD 6000427) in space group Fm-3m."]}, "run_times": {"this_property": ["r²SCAN relaxation in a fixed cell for the elastic constants, 5 runs (20 atoms, 108 k-points): from 7 s (3 steps) to 20 s (5 steps) on 16 vCPUs (AMD EPYC), summing to 72 s."]}}